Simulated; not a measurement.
{"formula": "K4MnO4", "space_group": "P-1", "property": "refractive index and optical absorption", "method": {"name": "r²SCAN+U by independent particles, moved to HSE06's gap, without excitons, local fields, phonons or spin–orbit coupling", "program": "dft", "known_error": "We have no test on magnets, and in our tests on 54 other crystals with direct gaps over 1.2 eV, it missed the refractive index measured below the gap by 3% on average."}, "notes": ["The onsets share the error of HSE06's gap. In our tests on 44 magnetic insulators of 3d metals, HSE06 missed the measured gap, mostly an edge of absorption, by 0.7 eV on average, and was usually too wide.", "Coordinates of k are in the reciprocal axes of the conventional cell.", "The remaining notes are on the crystal's structure and ground state.", "In our tests on oxides, the gap in r²SCAN with a U missed measured ones by 0.5 eV on average, and was about as often too wide as too narrow.", "r²SCAN+U can choose the wrong magnetic order, or give one to a crystal that really has none."], "caution": "Some of these results are doubtful; see the notes after them.", "values": {"refractive_index_at_long_wavelengths": 1.73, "electronic_permittivity": 2.99, "refractive_index_at_589_nm": 1.79, "refractive_index_at_589_nm_by_polarisation": {"at 44° from c": 1.74, "at 14° from a": 1.78, "at 31° from b": 1.85}, "birefringence_at_long_wavelengths": 0.085, "birefringence_at_589_nm": 0.106, "abbe_number": null, "onset_of_direct_absorption_at_1_per_μm_eV": 2.53, "onset_above_band_gap_eV": 0.1, "onset_of_direct_absorption_at_10_per_μm_eV": 3.76, "direct_absorption_at_589_nm_per_μm": 0, "efficiency_of_an_ideal_solar_cell_0.5_μm_thick_by_direct_absorption_percent": 9.4}, "structure": {"cell": {"a": 6.235, "b": 6.423, "c": 9.388, "alpha": 78.28, "beta": 71.43, "gamma": 67.14}, "sites": [["K", "2i", 0.0091, 0.2797, 0.4386], ["K", "2i", 0.0839, 0.7552, 0.156], ["K", "2i", 0.2675, 0.2466, 0.0353], ["K", "2i", 0.4666, 0.2204, 0.6241], ["Mn", "2i", 0.3435, 0.7326, 0.7515], ["O", "2i", 0.1755, 0.5432, 0.8069], ["O", "2i", 0.1999, 0.96, 0.6304], ["O", "2i", 0.3282, 0.9029, 0.8883], ["O", "2i", 0.3673, 0.4561, 0.3434]], "relaxed_in": "r²SCAN+U (U = 1.7 eV on Mn)", "starting_structure": "a calculated one from the Materials Project"}, "ground_state": {"method": "r²SCAN+U", "program": "dft", "energy_above_hull_meV_per_atom": 0, "magnetic_order": "ferromagnetic", "kind_of_order_is_decided_in_this_method": false}, "notes_on_the_results": {"notes": ["Every transition is moved up by 1.35 eV, which makes the least direct gap 2.49 eV, as in HSE06. The band gap in HSE06 is 2.43 eV, and without phonons nothing is absorbed between the two.", "The transition across r²SCAN+U's least direct gap, at a point near k = (0.5, 0, 0.38), is weak: its Kane energy 2|p|²/m is 0.01 eV, as a mean over polarisations. No transition at that point up to 3.0 eV higher has a mean Kane energy of 1 eV.", "Some polarisation reaches 1 per μm at 2.50 eV, and at 2.69 eV all of them do, a spread of 0.20 eV. The first polarisation lies at 44° from c and the last at 19° from a, 81° apart.", "Up to 9 eV, the mean ε₂, smoothed by 0.1 eV, has 6 peaks, of which the lowest in energy and the most prominent are 0.34 at 2.8 eV, 1.4 at 4.8 eV, 3.0 at 6.7 eV and 3.0 at 8.5 eV.", "The mean index rises by 0.0960 from 656 to 486 nm, for an Abbe number of 8.2, which doesn't count, since the crystal absorbs at or near those wavelengths.", "Sunlight (AM1.5G) offers 7.1 mA/cm² above the band gap of 2.43 eV, of which a film 500 nm thick on a mirror, with no reflection at its front, absorbs 4.8 by direct transitions. With only the radiative loss of a perfect absorber with that gap, a film's efficiency would be 9.4%. That is as uncertain as the absorption near the edge.", "The shift exceeds the gap that it corrects, so the strength of the absorption near the edge is uncertain. Where that absorption is strong, the index is uncertain too, even at long wavelengths. In a magnet one shift for all transitions is crude, and those within an ion's own shell, which colour many such crystals, are missing.", "The remaining notes are on the crystal's structure and ground state.", "The magnetic order is undecided, since the lowest states are too close to rank with confidence.", "The gap depends on the order: in r²SCAN+U and on the same k-points, another state, with opposed spins and no net moment, has a gap that is 0.14 eV wider."]}, "run_times": {"this_property": ["HSE06 single point with band energies (18 atoms, 24 k-points, bands at 6 k-points, spin-polarised): 58 s on 16 vCPUs (Intel Xeon).", "r²SCAN+U single point with independent-particle optics (18 atoms, 144 k-points, 36-point k-mesh for the optics, 153 bands, k·p interpolation between the k-points, spin-polarised): 1.9 min on 16 vCPUs (Intel Xeon).", "r²SCAN+U single point with independent-particle optics (18 atoms, 144 k-points, 1 k-point for the optics, 35 empty bands, spin-polarised): 49 s on 16 vCPUs (AMD EPYC).", "Together these used 58 vCPU-minutes."]}}